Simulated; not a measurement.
{"material": "amorphous Hf₅₃Sc₄₇ oxide", "family": "amorphous high-κ oxides", "design": {"base": "Hf", "second": "Sc", "second_percent": 47, "third": null, "third_percent": 0, "fourth": null, "fourth_percent": 0, "nitrogen": 0}, "nominal_atomic_percent": {"Hf": 19.17, "O": 63.83, "Sc": 17.0}, "method": "The learned potential PET-MAD-S 1.6 cooled 6 melts of about 100 atoms (starting temperature 3900 to 4500 K) at 86 to 290 K/ps, with its pressure corrected to DFT's, to 45% of their starting temperature, and then to 300 K in a few ps. r²SCAN+rVV10 then relaxed each glass's atoms and volume at 0 K. Springs kept the hot anions from pairing. So fast a quench leaves more disorder than a real glass has, and the composition may really crystallise or unmix. VASP then calculated the cells in r²SCAN+rVV10 at one k-point, without spin. A cell counts as relaxed if no force is over 0.15 eV/Å. A learned potential proposes how the ions follow a strain or a field, and directions in which it slides are pinned. That can leave one cell's modulus a fifth too high. The moduli are Voigt's averages, an upper bound. Neighbours are counted within 1.32 times the cation's usual distance to its three nearest anions, and their means are over the cations. The mean bond length averages each kind of bond's median. The formation energy is from the elements' crystals and molecules, whose runs had their own cutoff and k-meshes, with no correction. The electrons' responses are plain r²SCAN's. The spectrum is of independent electrons on a finer mesh, with the empty bands raised by HSE06's shift. Tauc's line is fitted where α is 30,000 to 200,000 per cm, and no gap is given where it ends well below the cells' lowest transitions. The index is at 633 nm, from ε∞ in a finite field, with that spectrum's dispersion.", "check_against_measurements": {"summary": "Against measurements on dense films and bulk glasses of oxides and oxynitrides, this method's mean error, and its root-mean-square error in a change, were: density 1% low and 5% (45 cases); Young's modulus 18% low and 21% (29 cases); index 1% high and 3% (34 cases); dielectric constant κ 3% low and 37% (76 cases); Tauc gap 13% low and 23% (31 cases, and 1 with no value). Over amorphous materials of all sorts, they were 1% high and 2% for 50 bond lengths, and 1% high and 13% for 53 coordination numbers. No formation energy or thermal conductivity was compared.", "properties": {"density": {"bar": "met", "least_change_taken_as_resolved": "12%"}, "Young's modulus": {"bar": "missed, with an error in a change of 21% (23% among films), against a bar of 11% and 64% for predicting no change", "least_change_taken_as_resolved": "26%"}, "refractive index": {"bar": "missed, with an error in a change of 4.1% among films, against a bar of 3.5% and 19% for predicting no change", "least_change_taken_as_resolved": "7%"}, "dielectric constant κ": {"bar": "missed, with an error in a change of 37% (45% among films), against a bar of 15% and 90% for predicting no change", "least_change_taken_as_resolved": "57%"}, "Tauc gap": {"bar": "missed, with an error in a change of 23%, against a bar of 9% and 39% for predicting no change", "least_change_taken_as_resolved": "26%"}, "mean bond length": {"bar": "missed, with an error in a change of 2.7% among films, against a bar of 2% and 22% for predicting no change", "least_change_taken_as_resolved": "4%"}, "mean coordination number": {"bar": "missed, with an error in a change of 13% (15% among films), against a bar of 10% and 69% for predicting no change", "least_change_taken_as_resolved": "17%"}}}, "density_g_per_cm3": {"mean": 7.028, "standard_error": 0.112, "cells": 6}, "youngs_modulus_gpa": {"mean": 148.95, "standard_error": 9.804, "cells": 6}, "refractive_index": {"mean": 2.086, "standard_error": 0.016, "cells": 4}, "static_dielectric_constant": {"mean": 19.856, "standard_error": 0.96, "cells": 4}, "tauc_gap_ev": {"mean": 5.434, "standard_error": 0.048, "cells": 4}, "mean_coordination": {"mean": 6.157, "standard_error": 0.047, "cells": 6}, "mean_bond_length_angstrom": {"mean": 2.106, "standard_error": 0.004, "cells": 6}, "formation_energy_ev_per_atom": {"mean": -3.767, "standard_error": 0.005, "cells": 6}, "reuss_lower_bound_on_youngs_modulus_gpa": 126.689, "neighbours": {"Hf": {"O": {"number": 6.342, "median_distance_angstrom": 2.1}}, "O": {"Hf": {"number": 1.898, "median_distance_angstrom": 2.1}, "Sc": {"number": 1.593, "median_distance_angstrom": 2.113}}, "Sc": {"O": {"number": 5.951, "median_distance_angstrom": 2.113}}}, "spectrum": {"note": "Near and below the gap it includes the defect states that so fast a quench leaves.", "photon_energy_ev": [4.4, 4.9, 5.4, 5.9, 6.4, 6.9, 7.4, 7.9, 8.4], "epsilon_2": [0.0, 0.0, 0.03, 0.359, 1.374, 2.935, 4.495, 5.321, 5.574]}, "notes_on_the_results": {"remarks": ["2 of the 6 melts showed Bragg peaks at first, and ended amorphous only when cooled again, faster.", "HSE06's highest filled and lowest empty levels at Γ, which may be a defect's, lie 5.61, 5.23, 5.22, 5.25 eV apart in the cells. It puts the six levels on each side of the gap 1.20 eV further apart, on average, than r²SCAN does.", "Tauc's line is fitted to the cells' mean r²SCAN spectrum of independent electrons, raised by that much, where α is 30,000 to 200,000 cm⁻¹. α first reaches 10,000 cm⁻¹ at 5.60 eV and 100,000 cm⁻¹ at 6.20 eV.", "The cells' own indices are 2.052, 2.071, 2.128, 2.094, and those cells' mean density is 7.029 g/cm³."]}, "run_times": ["melt and quench on the learned potential PET-MAD-S 1.6 (with VASP's single points, to correct its pressure), 6 runs (97 to 102 atoms): 6,045 to 9,091 s each on 4 vCPUs (AMD EPYC, Intel Xeon).", "r²SCAN+rVV10 relaxation in VASP, 6 runs (97 to 102 atoms): 336 to 1,032 s each on 16 vCPUs (AMD EPYC, Intel Xeon).", "r²SCAN response to a field in VASP, 4 runs (97 to 102 atoms): 1,731 to 1,944 s each on 16 vCPUs (AMD EPYC).", "r²SCAN+rVV10 force constants in VASP, 4 runs (97 to 102 atoms): 698 to 945 s each on 16 vCPUs (AMD EPYC, Intel Xeon).", "r²SCAN+rVV10 elastic constants in VASP, 6 runs (97 to 102 atoms): 1,049 to 1,805 s each on 16 vCPUs (AMD EPYC, Intel Xeon).", "HSE06 levels in VASP, 4 runs (97 to 102 atoms): 169 to 380 s each on 16 vCPUs (AMD EPYC, Intel Xeon).", "r²SCAN optical spectrum in VASP, 4 runs (97 to 102 atoms): 543 to 1,012 s each on 16 vCPUs (AMD EPYC, Intel Xeon)."]}